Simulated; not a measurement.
{"formula": "Nb3B2", "space_group": "P4/mbm", "property": "surface energy and work function", "of": {"face": "(1 1 0)", "termination": "half a plane of Nb, with Nb at 0.63 Å beneath it as cut"}, "method": {"name": "r²SCAN on a slab", "program": "dft", "known_error": "In our r²SCAN tests, work functions were 0.2 eV too low on average and up to 0.7 (37 faces of 16 crystals), and five elements' mean surface energies within 21% of measurement; compounds' are untested."}, "notes": ["The surface stress is rough: in our test on one face of a metal, it went from 0.8 to 1.9 N/m with the mesh and the thickness.", "The cut leaves half of one plane on each side, and a face that ends in a whole plane can have very different values.", "The cut breaks 41.5 Nb–Nb (2.82 to 3.23 Å) and 27.7 Nb–B (2.51 to 2.53 Å) bonds per nm², for the two new faces together.", "The slab is bare and stoichiometric. A learned potential (PET-OMat) chose its cut and starting positions, from which r²SCAN relaxed it. A reconstruction may have been missed, and no other thickness was tried."], "structure": {"cell": {"a": 6.206, "c": 3.296}, "sites": [["Nb", "2a", 0, 0, 0], ["Nb", "4h", 0.1784, 0.6784, 0.5], ["B", "4g", 0.3946, 0.8946, 0]], "relaxed_in": "r²SCAN", "starting_structure": "a calculated one from the Materials Project", "slab": {"atoms": 30, "thickness_A": 13.2, "surface_cell": {"a": 3.3, "b": 8.78, "gamma": 90.0}}}, "values": {"surface_energy_J_per_m2": 3.46, "work_function_eV": 3.63, "tensile_surface_stress_averaged_over_directions_N_per_m": 3.0, "outer_atoms_move_out_from_slab_middle_A": {"Nb": -0.1}}, "measured": ["Measured on Nb3B2 (P4/mbm): work function 3.37 eV (298 K).", "Measured on Nb3B2 (P4/mbm): work function 3.3 eV (thermionic emission)."], "ground_state": {"method": "r²SCAN", "program": "dft", "energy_above_hull_meV_per_atom": 0, "magnetic_order": "none"}, "notes_on_the_results": {"notes": ["Another cut of this face gives 3.31 J/m², as the mean of its two sides."]}, "run_times": {"this_property": ["The learned potential PET-OMat, first guess at the structure, which DFT may not use (10 atoms): 14 s on 4 vCPUs (AMD EPYC).", "The learned potential PET-OMat, screening and relaxations of candidate slabs, 4 runs (at most 112 atoms): from 31 s (1 face) to 2.2 min (11 faces) on 16 vCPUs, summing to 4.4 min.", "r²SCAN relaxation in a fixed cell, 4 runs (cell with vacuum): from 2.1 min (40 atoms, 36 k-points, 5 steps) to 3.8 min (30 atoms, 55 k-points, 6 steps) on 16 vCPUs, summing to 11 min.", "r²SCAN single point, 7 runs: from 8 s (10 atoms, 1,683 k-points) to 49 s (30 atoms, 119 k-points, cell with vacuum) on 16 vCPUs (AMD EPYC), summing to 3.5 min.", "Together these used 5.0 vCPU-hours.", "These runs were for 4 cuts of its faces together."]}}